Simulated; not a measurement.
{"formula": "Y5Au2Sb", "space_group": "I4/mcm", "property": "orbital make-up of the electronic states", "method": {"name": "r²SCAN, with Löwdin's projections of the states", "program": "our DFT code", "known_error": "In our tests on 61 crystals, our DFT code and VASP agreed within 0.05 eV on a centre and 1 point on a share nine times in ten, but another choice of orbitals often changes a share by 10 to 60% of itself, and typically moves a centre by 0.1 eV, or by 0.3 for an early metal's d and 0.7 for a metal's p."}, "notes": ["Our DFT code projects the states on free atoms' orbitals, made orthogonal by Löwdin's method, and our own script averages over energy, so counts and shares are approximate.", "A shell's centre is the mean energy of the middle 80% of its filled states, over all its element's atoms, and its marks are the means around their 10% and 90% points. Its count includes its share of the bonds, so a formally empty shell has one too.", "Energies are from the Fermi level, and states are counted down to −12 eV, or −17 for Y 4d, Sb 5s and Sb 5p. A shell may have gaps between its marks, so its centre is a mean and needn't be a level. Weight in a distant band can pull a mark far out, and the centre too.", "Densities of states are of both spins, and are converged to about 5%, except beside narrow peaks and in dips. Those at the Fermi level are averaged over about 0.1 eV, so beside a steep edge they take in its tail.", "The rest of the states lies in shells that aren't named, such as most elements' outer s, or in no orbital, as between the atoms. Most metals' empty p shells aren't projected on, so their neighbours' counts and shares take in part of that weight.", "The d shell of Y is wide enough to take in part of the neighbours' states, so its weight in the filled states and at the Fermi level can be too high.", "These states are calculated without spin–orbit coupling, which would split Au 5d and Sb 5p."], "structure": {"cell": {"a": 8.073, "c": 13.053}, "sites": [["Y", "4c", 0, 0, 0], ["Y", "16l", 0.1561, 0.6561, 0.1417], ["Au", "8h", 0.3632, 0.8632, 0], ["Sb", "4a", 0, 0, 0.25]], "relaxed_in": "r²SCAN", "starting_structure": "a calculated one, made by putting other elements into a structure from the Materials Project or the Crystallography Open Database and relaxing it with the learned potential PET-OMat"}, "values": {"filled_shells": {"Y 4d": {"electrons_per_atom": 2.1, "centre_eV": -1.81, "lower_mark_eV": -5.3, "upper_mark_eV": -0.2}, "Au 5d": {"electrons_per_atom": 9.5, "centre_eV": -5.13, "lower_mark_eV": -5.6, "upper_mark_eV": -4.6}, "Sb 5s": {"electrons_per_atom": 1.5, "centre_eV": -9.77, "lower_mark_eV": -9.9, "upper_mark_eV": -8.3}, "Sb 5p": {"electrons_per_atom": 3.9, "centre_eV": -3.02, "lower_mark_eV": -4.1, "upper_mark_eV": -1.5}}, "states_at_the_fermi_level_per_eV_per_atom": 0.83, "mean_states_per_eV_per_atom_in_ranges_from_the_fermi_level": {"−1.5 to 0 eV": 0.75, "−0.3 to 0 eV": 0.94, "0 to 0.3 eV": 0.57, "0 to 1.5 eV": 0.99}, "shares_at_the_fermi_level_percent": {"Y 4d": 73, "Sb 5p": 2, "Au 5d": 2, "the rest": 22}, "states_at_the_fermi_level_per_eV_per_atom_of_its_element": {"Y 4d": 0.96, "Au 5d": 0.075, "Sb 5s": 0.016, "Sb 5p": 0.16}}, "ground_state": {"method": "r²SCAN", "program": "our DFT code", "energy_above_hull_meV_per_atom": 7, "magnetic_order": "none"}, "notes_on_the_results": {"notes": ["Within 1.5 eV of the Fermi level the density of states, per eV and atom and averaged over about 0.1 eV, is highest (1.52) at +1.00 eV. Within 1.5 eV of the Fermi level it is lowest (0.38) at +0.30 eV."]}, "run_times": {"this_property": ["Our DFT code, r²SCAN single point with density of states (16 atoms, 6×6×6 k-mesh, 10×10×10 k-mesh for the density of states): 37 s on 16 vCPUs (AMD EPYC)."]}}